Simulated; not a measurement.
{"formula": "CePdBi", "space_group": "F-43m", "property": "magnetic ground state among collinear orders", "method": {"name": "r²SCAN+rVV10", "program": "dft", "known_error": "On compounds of Ce, Yb and the actinides in our tests, it told rightly whether a magnet has a net moment or is an antiferromagnet in 29 of 41, and gave moments to 30 of 43 that have no magnetic order."}, "notes": ["The moments are spins alone, and a site's is that within a sphere whose radius is about 0.4 of its atom's shortest bond.", "The values with spin–orbit coupling rest on a further run, with no atom moved and the spins started along c. All the others leave it out.", "r²SCAN leaves the 4f electron of trivalent Ce at the Fermi level, which can make an insulator a metal. A partly filled 4f shell has several states in r²SCAN, and a calculation can end in one that is up to 0.1 eV per atom above the lowest.", "The ground state's two gaps alone don't show whether spin–orbit coupling has inverted the bands.", "In our tests on intermetallic compounds and pnictides of trivalent Ce, HSE06 narrowed the gap in over a third, and widened it in most others. So the gap in r²SCAN+rVV10 can be too wide as well as too narrow.", "With spin–orbit coupling a gap in r²SCAN+rVV10 is usually too narrow, unless the bands are inverted, so it needn't be nearer the real one than the gap without.", "The moment on Ce is the spin alone, without the orbital moment, which opposes the spin and is usually larger."], "caution": "Some of these results are doubtful; see the notes after them.", "structure": {"cell": {"a": 6.827}, "sites": [["Ce", "4a", 0, 0, 0], ["Pd", "4c", 0.25, 0.25, 0.25], ["Bi", "4b", 0.5, 0.5, 0.5]], "relaxed_in": "r²SCAN+rVV10", "starting_structure": "a calculated one from the Materials Project"}, "values": {"magnetic_order": "antiferromagnetic", "kind_of_order_is_decided_in_this_method": false, "net_moment_μB_per_formula_unit": 0.0, "site_moments_μB": {"Ce": [0.98, -0.98]}, "with_spin_orbit": {"sizes_of_spin_moments_μB": {"Ce": 0.97}}, "without_it_on_the_same_k_points": {"sizes_of_spin_moments_μB": {"Ce": 0.98}}, "list_of_orders": [{"order": "the ground state's order (spins opposed in half of the Ce–Ce pairs at 4.83 Å and all at 6.83 Å)", "energy_meV_per_magnetic_atom": -0.7}, {"order": "spins opposed in 2/3 of the Ce–Ce pairs at 4.83 Å and none at 6.83 Å", "energy_meV_per_magnetic_atom": -0.6}, {"order": "spins opposed in 2/3 of the Ce–Ce pairs at 4.83 Å and 1/3 at 6.83 Å", "energy_meV_per_magnetic_atom": 0.0}, {"order": "parallel spins", "energy_meV_per_magnetic_atom": 0}]}, "measured": ["The measured magnetic order is antiferromagnetic (quoted by Nikitin et al., arXiv:1504.03181, 2015).", "A real order can be non-collinear, or repeat over a longer distance than any of the few arrangements that are calculated."], "ground_state": {"method": "r²SCAN+rVV10", "program": "dft", "energy_above_hull_meV_per_atom": 0}, "notes_on_the_results": {"notes": ["By their coarse meshes of k-points, the list's energies can be several meV off.", "The lowest orders that were compared lie within 1 meV per magnetic atom of each other, so in this method the crystal would order only below about 10 K, if at all, unless other pairs of spins couple more strongly.", "The magnetic order is undecided, since the lowest states are too close to rank with confidence. One of them has a net moment of 1.0 μB per formula unit, and the values are for another. Spins are opposed in half of the Ce–Ce pairs at 4.83 Å. The spins form alternating (111) layers, 3.9 Å apart.", "This is the lowest state found from five collinear starts. The list's distances and energies, per Ce, are from rougher runs with fewer k-points, on the structure relaxed from parallel spins. With the full k-points, and relaxed only where that promised a gain, this state lies 0.4 meV per Ce below parallel spins. Relaxing this order promised next to no gain, so its structure is the one to which the parallel start relaxed. The gap depends on the order: in r²SCAN+rVV10 and on the same k-points, another state, with a net moment of 1.0 μB per formula unit, has a gap that is 0.14 eV narrower. The list leaves out the state without moments, which lies at +432."]}}